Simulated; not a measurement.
{"formula": "Co2N", "space_group": "Pnnm", "property": "dilute substitutional solute", "of": {"solute": "Al"}, "method": {"name": "r²SCAN supercell, relaxed in a fixed cell and corrected for its strain", "program": "dft", "known_error": "In pure non-magnetic metals, plain r²SCAN missed 22 measured heats of solution by 0.13 eV on average and up to 0.5, 32 changes of volume by 0.6 Å³ and up to 3.8, with transition metals' the worst, and 18 bindings with a vacancy by 0.07 eV and up to 0.2, and all three heats at saturation were 0.3 to 0.7 eV too high; no compound was checked; no magnet was checked in this functional."}, "notes": ["One atom of Al took the place of one of Co or N in an antiferromagnetic supercell of 96 atoms that repeats every 10.3 Å, and the atoms were relaxed in the fixed cell. Each of two unlike sites was calculated.", "The remaining notes are on the crystal's structure and ground state.", "r²SCAN can give a metal moments that are too large, or that the real one lacks, and can choose the wrong order.", "r²SCAN puts the magnetic metals Cr, Fe and Co too low in energy beside many of their compounds, so this crystal's energy above the hull may be too high."], "caution": "Some of these results are doubtful; see the notes after them.", "structure": {"cell": {"a": 4.297, "b": 4.575, "c": 2.796}, "sites": [["Co", "4g", 0.2603, 0.3274, 0], ["N", "2a", 0, 0, 0]], "relaxed_in": "r²SCAN", "starting_structure": "a measured one from the Crystallography Open Database"}, "values": {"replaces": "Co", "heat_of_solution_from_its_element_eV": -0.83, "chemical_potential_of_the_replaced_atom_for_that_heat_from_its_element_eV": 0.0, "heat_of_solution_at_saturation_eV": 2.44, "change_of_volume_Å3_per_solute_atom": 3.3}, "ground_state": {"method": "r²SCAN", "program": "dft", "energy_above_hull_meV_per_atom": 197, "magnetic_order": "antiferromagnetic"}, "notes_on_the_results": {"notes": ["Its heat of solution on Co is −0.83 eV, counted from fcc Al (space group Fm-3m), so dissolving it gives off heat. By these energies the host lies above a mixture of other phases, and so can't grow in equilibrium. The conditions that those would set stand in for its growth, with a chemical potential, counted from the element at 0 K, of 0.00 eV for Co. Those conditions are richer in its gas than 1 bar at 1000 K, so that limit isn't kept here. The heat would be 1.95 eV on N. At saturation the heat on Co is 2.44 eV, with chemical potentials, counted from the elements at 0 K, of −3.26 eV for Al and 0.00 eV for Co, in equilibrium with elemental Co and solid AlN from the Materials Project. The higher the heat at saturation, the less dissolves. The host lies 192 meV per atom above its competing phases of other formulas, and is taken as level with them for the chemical potentials, which is a convention: setting them by the host and some of those phases could move a heat by many times that much. Such a host may gain by merely losing an atom of Co, so this heat doesn't show that the Al is bound in the empty site.", "With the Al on Co, relaxing moves the nearest atoms: 3 N by between 0.06 Å inwards and 0.06 Å outwards. The Al ends 0.19 Å off the site, and as nearest neighbours has 3 N at 1.91 to 1.94 Å. By the cell's stress and the host's bulk modulus, each atom of Al would swell the crystal by 3.3 Å³, or 36% of a mean atom's volume. The Al itself has next to no moment. The cell has a net moment of 1.52 μB.", "On N the Al would change the volume by +12.8 Å³, ends 0.93 Å off the site, and has 6 Co at 2.13 to 2.54 Å.", "No site between the atoms was calculated. Each cell was relaxed again after the Al had been pushed 0.3 Å off its place, so that no symmetry could hold it. That lowered the cell's energy by 0.34 eV for the lone Al on N, and the results above are for that form. A lower form may still have been missed. Zero-point motion and the entropy of vibrations are left out.", "The remaining notes are on the crystal's structure and ground state.", "In its magnetic order, a distortion shifts atoms by up to 0.01 Å, which is averaged out in the structure that is given."]}, "run_times": {"this_property": ["Choice of a supercell: 3 s on 16 vCPUs (AMD EPYC).", "r²SCAN single point, 3 runs (12 atoms, 1,536 k-points, spin-polarised): 24 to 26 s each on 16 vCPUs (AMD EPYC), summing to 76 s.", "r²SCAN single point, 3 runs (96 atoms, 192 k-points, spin-polarised): 16 to 19 min each on 32 vCPUs (Intel Xeon), summing to 53 min.", "r²SCAN relaxation in a fixed cell, 7 runs (96 atoms, 3×3×3 k-mesh, spin-polarised): from 6.6 min (4 steps) to 14 min (12 steps) on 16 vCPUs (AMD EPYC), summing to 65 min.", "Together these used 46 vCPU-hours.", "Its runs, timed or not, include those on the perfect crystal, but not any shared ones behind its elements' energies and its competing phases."]}}